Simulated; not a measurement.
{"formula": "C3H6ClN3O4", "space_group": "Cmc2_1", "property": "Bader charges", "method": {"name": "r²SCAN+rVV10, with Bader's analysis of the density", "program": "our DFT code", "known_error": "In our tests on over 100 crystals, our DFT code's and VASP's mean charges of an element differed by 0.01 e in the median, and by about 0.3 e at most, in perchlorates, where our DFT code's match a calculation with all the electrons."}, "notes": ["Sites are numbered by element in the order of the structure's list, and are given only where an element's atoms differ by 0.05 e or more.", "A Bader charge is not an oxidation state: in a salt it's usually smaller, and in an alloy it also counts how the atoms share the space.", "Our own script averages the atoms' charges, and gives any maximum of the density on a bond between two like atoms of a non-metal or metalloid to those atoms.", "The remaining notes are on the crystal's structure and ground state.", "In a crystal of molecules, the gap in r²SCAN+rVV10 was typically 35 to 45% narrower than by G₀W₀ in our tests."], "values": {"mean_charges_e": {"C": 0.34, "H": 0.27, "O": -0.45, "N": -0.03, "Cl": -0.76}, "charges_of_unlike_sites_e": {"C1": 0.47, "C2": 0.28, "H1": 0.51, "H2": 0.5, "H3": 0.15, "H4": 0.15, "N1": -1.08, "N2": 0.5, "N3": 0.5}, "mean_basin_volumes_Å3": {"C": 7.3, "H": 4.5, "O": 15.0, "N": 7.5, "Cl": 32.6}}, "structure": {"cell": {"a": 6.505, "b": 10.282, "c": 9.842}, "sites": [["C", "4a", 0, 0.247, 0], ["C", "8b", 0.1644, 0.1436, 0.0234], ["H", "4a", 0, 0.0381, 0.5179], ["H", "4a", 0, 0.0424, 0.1748], ["H", "8b", 0.2346, 0.1098, 0.9295], ["H", "8b", 0.2224, 0.3336, 0.6011], ["O", "4a", 0, 0.2354, 0.766], ["O", "4a", 0, 0.4283, 0.855], ["O", "8b", 0.1669, 0.4, 0.1346], ["N", "4a", 0, 0.0507, 0.0701], ["N", "4a", 0, 0.3108, 0.8613], ["N", "4a", 0, 0.3584, 0.1006], ["Cl", "4a", 0, 0.1644, 0.359]], "relaxed_in": "r²SCAN+rVV10", "starting_structure": "a measured one from the Crystallography Open Database"}, "ground_state": {"method": "r²SCAN+rVV10", "program": "our DFT code", "energy_above_hull_meV_per_atom": 590, "magnetic_order": "none"}, "notes_on_the_results": {"notes": ["The remaining notes are on the crystal's structure and ground state.", "Its volume ends 5% smaller than in the measured structure from which it began. The calculation leaves out thermal and zero-point expansion."]}, "run_times": {"this_property": ["Our DFT code, r²SCAN+rVV10 single point with Bader charges (34 atoms, 120 k-points): 21 s on 16 vCPUs (AMD EPYC)."]}}